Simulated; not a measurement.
{"material": "amorphous Si₇₀B₃₀ oxynitride with 31% N", "nominal_atomic_percent": {"B": 11.53, "N": 19.08, "O": 42.48, "Si": 26.91}, "how_its_cells_were_made": "The learned potential PET-MAD-S 1.6 cooled 6 melts of about 102 atoms (starting temperature 4100 to 4500 K) at 110 to 120 K/ps, with its pressure corrected to DFT's, to 45% of their starting temperature, and then to 300 K in a few ps. VASP, in r²SCAN+rVV10 without spin, then relaxed each glass's atoms and volume at 0 K. Springs kept the hot anions from pairing. So fast a quench leaves more disorder than a real glass has, and the composition may really crystallise or unmix.", "caution": "Some of these results are doubtful; see the notes after them.", "cell": "Number 4 of 6. One cell's values scatter about the glass's.", "atoms_in_the_cell": {"B": 12, "N": 18, "O": 43, "Si": 26}, "structure": {"method": "A learned potential's quench, last relaxed in r²SCAN+rVV10 by our DFT code.", "cubic_cell_side_angstrom": 10.999, "positions_angstrom": {"B": [[2.56, 4.92, 0.05], [8.2, 5.79, 8.29], [9.71, 8.13, 1.38], [6.11, 9.01, 0.47], [7.93, 2.21, 5.67], [9.86, 5.77, 2.56], [2.87, 0.68, 8.73], [3.92, 3.76, 1.76], [4.1, 4.21, 8.89], [0.18, 1.25, 5.4], [4.18, 1.48, 2.75], [4.8, 10.16, 3.26]], "N": [[1.69, 1.13, 8.57], [8.87, 3.28, 5.65], [0.87, 2.28, 6.12], [1.41, 5.68, 10.67], [9.12, 7.01, 2.14], [7.67, 1.93, 7.11], [2.69, 4.32, 1.39], [6.7, 7.94, 0.84], [4.65, 3.88, 7.75], [7.4, 5.22, 1.17], [4.16, 0.15, 8.84], [10.92, 7.9, 0.59], [4.93, 0.59, 3.56], [6.57, 10.56, 8.68], [3.28, 4.74, 9.82], [5.96, 10.97, 6.29], [0.95, 3.92, 8.37], [0.2, 5.51, 2.06]], "O": [[5.11, 2.41, 5.33], [6.42, 6.83, 3.25], [6.41, 3.98, 3.46], [0.56, 2.69, 1.86], [10.91, 10.96, 5.85], [8.58, 6.02, 5.28], [6.9, 7.96, 5.58], [3.98, 6.38, 7.13], [9.07, 9.35, 1.35], [4.68, 4.93, 5.09], [9.76, 5.49, 10.75], [10.71, 10.37, 10.61], [9.3, 4.74, 3.3], [9.45, 8.52, 5.61], [3.48, 1.07, 1.66], [6.04, 1.64, 10.43], [8.77, 4.6, 7.9], [10.7, 1.59, 4.15], [1.6, 8.74, 9.46], [8.17, 3.32, 10.36], [9.95, 0.71, 1.82], [10.09, 2.16, 8.09], [7.25, 2.45, 1.57], [2.34, 8.45, 6.76], [4.38, 7.81, 4.98], [1.24, 6.56, 8.13], [7.39, 1.47, 4.64], [2.45, 4.53, 6.15], [3.65, 9.7, 2.69], [4.75, 8.8, 7.44], [7.55, 5.79, 9.5], [8.72, 10.41, 7.15], [10.93, 8.95, 7.59], [1.36, 0.23, 2.77], [8.3, 6.98, 7.61], [5.84, 9.37, 3.6], [5.09, 3.94, 1.17], [2.05, 9.84, 0.65], [4.1, 2.92, 3.02], [5.49, 10.12, 0.14], [10.93, 4.88, 5.44], [1.64, 3.82, 3.86], [8.34, 0.6, 10.89]], "Si": [[7.52, 1.99, 0.04], [8.24, 4.94, 10.69], [6.61, 3.91, 1.85], [1.59, 5.22, 9.01], [5.86, 1.0, 4.97], [0.16, 1.33, 2.65], [8.35, 7.39, 6.04], [0.82, 9.18, 10.8], [0.07, 6.17, 0.48], [0.75, 2.38, 7.91], [3.95, 4.86, 6.59], [2.59, 10.67, 1.9], [1.28, 8.16, 7.97], [1.19, 3.85, 5.45], [5.18, 10.31, 7.65], [1.2, 4.12, 2.34], [5.88, 7.92, 4.34], [3.84, 7.85, 6.52], [9.41, 4.69, 4.92], [10.05, 9.76, 6.51], [8.95, 3.07, 7.4], [5.57, 0.21, 9.87], [7.37, 6.82, 1.88], [7.39, 0.28, 7.37], [9.52, 10.74, 0.63], [5.12, 3.63, 4.31]]}}, "density": {"method": "The volume that VASP's r²SCAN+rVV10 gave after the learned potential's quench.", "known_error": "It was 4% from the measured density (root mean square) in 45 oxide glasses and dense films.", "g_per_cm3": 2.25}, "thermal_conductivity": {"method": "Calculated by the harmonic theory of Allen and Feldman, in r²SCAN+rVV10 without spin, by our plane-wave PAW DFT code. That relaxed the cell's atoms again at its volume, to 0.003 eV/Å, and found its force constants by perturbation theory, at 500 eV and Γ. They were interpolated to 4×4×4 wavevectors, with the long-ranged forces of the Born charges. A mode's diffusivity sums its couplings to the others by the heat flux, and we gave that sum's delta function a Gaussian's standard deviation of 1.7 meV, which is four spacings of the lower half of the modes. The modes have Bose–Einstein statistics, and the structure is frozen at every temperature. Anharmonicity, the long free paths of sound waves, any electrons' heat and a film's interfaces are left out.", "known_error": "It usually reads low, and it failed its check on films. For about 55 bulk oxide glasses at room temperature, it gave a median 0.8 of the measured value, and 0.65 to 1.1 for eight in ten. About a quarter of those were measured as diffusivities, which we multiplied by our own heat capacities. For 19 oxide and nitride films the median was 0.8 too, but that range was 0.5 to 1.6, and it predicted the changes between one laboratory's films no better than assuming none. In–Zn and In–Ga–Zn oxides read 0.45 to 0.75, and no oxide of Hf or Zr could be checked. Other temperatures are nearly unchecked, and the cold values can be much lower still, as Si₃N₄'s was at 100 K.", "at_300_k_w_per_m_k": 0.866, "along_x_y_and_z_at_300_k_w_per_m_k": [0.782, 1.05, 0.766], "by_temperature_w_per_m_k": {"100 K": 0.392, "150 K": 0.564, "200 K": 0.692, "250 K": 0.79, "300 K": 0.866, "400 K": 0.972, "500 K": 1.04, "600 K": 1.08}}, "dielectric_response": {"method": "Perturbation theory in r²SCAN+rVV10 by our DFT code, on a shifted 2×2×2 mesh, with the ions' part from the harmonic modes at Γ. One soft mode can dominate that part in a cell.", "known_error": "These weren't themselves checked against measurements. In 356 oxide cells both constants were a median 2% above those of a method in VASP, whose static constant erred by about 25% against measured oxides. That one was 1.6 to 1.8 times too high for five of nine films with much La or Zr, and only 0.4 to 0.6 of the four highest measured constants, those of Nb₂O₅, SrTa₂O₆, LaLuO₃ and a bismuth borate.", "electronic_dielectric_constant": 2.53, "static_dielectric_constant": 4.5, "mean_born_charges_e": {"B": 1.94, "N": -1.96, "O": -1.7, "Si": 3.27}}, "notes_on_the_results": {"caution": ["In this cell, as last relaxed in r²SCAN+rVV10 by our DFT code, boron has only two neighbours within 2 Å at 3 of 12 sites. The learned potential's fast quench often leaves such atoms, which a real glass needn't have. In r²SCAN+rVV10, cells with them typically have a harmonic mode at 1,800 to 2,100 cm⁻¹, which cells without them lack."]}, "run_times": ["r²SCAN+rVV10 relaxation, perturbation theory with a field and Allen–Feldman sums in our DFT code (99 atoms): 363 s on 16 vCPUs (AMD EPYC)."]}